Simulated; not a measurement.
{"material": "amorphous Be₂Y₂O₅ on monolayer MoS₂", "family": "amorphous insulators on monolayer channels", "design": {"channel": "MoS2", "host": "Be", "guest": "Y", "share": 0.5, "nitrogen": 0}, "what": "one periodic stack of amorphous Be₂Y₂O₅ and monolayer MoS₂, with two interfaces", "formula": "Be28Mo12Y28H8O74S24", "method": "A stack is periodic, with one perfect trigonal prismatic sheet of 12 formula units between the two faces of a film of the insulator. The film was melted and quenched alone by the learned potential PET-MAD, with every mass set to 25 u, and four hydrogens on each face, which extra anions balance (two H₂O in an oxide). Restraints kept it within 21 Å, the anions apart, and each hydrogen on an anion near its face. That potential, with D3's dispersion, laid the sheet on the film and set the stack's height. Then r²SCAN+rVV10 relaxed its atoms for up to about eight steps at Γ, and r²SCAN at one other k-point lined up the sheet and the film's middle by the potentials at their atoms. The insulator's edges are medians over 6 cells of the glass alone, which PET-MAD quenched and r²SCAN relaxed. They are from PBE0 with 1/ε∞ of exact exchange, in one snapshot of PET-MAD's zero-point and 300 K vibrations. The sheet is cut from the 2H crystal, as r²SCAN+rVV10 relaxes that. Its edges are the free sheet's in HSE06, each moved as spin–orbit coupling moves r²SCAN's. The code is our DFT code, but for the crystal, the spin–orbit shifts and the glass's ε∞, which are VASP's.", "check_against_measurements": {"summary": "This method failed its check, against 20 barriers for holes by photoemission on MoS₂ and WS₂ of one or more layers. A change of insulator was 1.31 eV off (root mean square), where 0.5 was allowed and predicting no change gives 1.28. The values were 1.0 eV off, and the worst, one each of TiO₂ and ZnO, 2.5 eV. Three changes of channel on silica were 0.95 eV off, against 0.57. Six conduction edges by internal photoemission were from 0.4 eV too low to 1.4 eV too high. These figures are from before hydrogen was tethered to the anions in the melt. The channel's gap, which the barrier for electrons subtracts, is unchecked, as are the density, the permittivity and the bonds.", "properties": {}}, "caveats": ["The barriers rest on the dipoles of the film's faces, which the potential and the assumed amount of hydrogen set, and the standard errors leave that out. The potential feels no long-range field, and nothing keeps a film unpolarised. So a stack's barriers are for the film's middle, between faces whose own can differ by 2 eV. An insulator that is grown on a sheet may meet it quite differently, and its screening of the sheet's gap isn't included.", "A stack has a gap if r²SCAN gives it over 0.3 eV at its one k-point. The others are averaged in, and the mean is unsound if they are the majority.", "By our own rule, a cell is partly crystallised if its cations' strongest Bragg peak is over half a perfect crystal's. Glassy ones have 0.15 to 0.4 of it, and some lie between.", "The hybrid's gaps of these glasses can miss those of real films by about 2 eV either way. Silica's is 9.9 eV against a measured 8.9 (Afanas'ev and Stesmans, 2000).", "The quick quench leaves defects in some films, such as molecules of water, or silicon with under four anions."], "this_stack": {"electron_barrier_ev": 3.739, "hole_barrier_ev": 0.751, "r2scan_gap_at_one_k_point_ev": 1.551}, "mean_of_all_stacks": {"electron_barrier_ev": 3.747, "hole_barrier_ev": 0.743, "percent_with_a_gap": 100.0}, "partly_crystallised": false, "strongest_bragg_peak_of_the_cations": 0.161, "closest_pair_across_without_hydrogen": {"atoms": "S–O", "angstrom": 2.96}, "hydrogens_on_no_anion": 0, "oxygens_with_two_or_more_hydrogens": 0, "quench_ps": 15.0, "structure_from_learned_potential": {"lattice_angstrom": [[11.0, 0.0, 0.0], [-5.5, 9.526, 0.0], [0.0, 0.0, 24.298]], "sites_fractional": [["Mo", 0.1663, 0.6658, 0.0602], ["S", 0.8333, 0.3334, 0.9951], ["S", 0.8342, 0.3329, 0.1232], ["Mo", 0.3322, 0.999, 0.0596], ["S", 0.9999, 0.6661, 0.9962], ["S", 0.9985, 0.6667, 0.1243], ["Mo", 0.1652, 0.167, 0.0581], ["S", 0.833, 0.8333, 0.9952], ["S", 0.8301, 0.8328, 0.1226], ["Mo", 0.3322, 0.4996, 0.0587], ["S", 0.998, 0.1663, 0.9945], ["S", 0.0002, 0.1672, 0.1228], ["Mo", 0.4984, 0.8314, 0.0599], ["S", 0.1657, 0.5008, 0.9953], ["S", 0.1664, 0.4987, 0.1233], ["Mo", 0.4993, 0.3336, 0.0588], ["S", 0.1655, 0.9987, 0.9951], ["S", 0.1653, 0.0028, 0.1221], ["Mo", 0.6648, 0.6671, 0.0583], ["S", 0.333, 0.3334, 0.9944], ["S", 0.3324, 0.3328, 0.122], ["Mo", 0.8332, 0.9997, 0.0593], ["S", 0.498, 0.6666, 0.9947], ["S", 0.4988, 0.6651, 0.1229], ["Mo", 0.6678, 0.166, 0.0594], ["S", 0.3321, 0.832, 0.996], ["S", 0.3329, 0.8333, 0.1239], ["Mo", 0.8326, 0.4993, 0.0597], ["S", 0.4994, 0.1654, 0.9956], ["S", 0.5015, 0.1677, 0.1226], ["Mo", 0.9983, 0.8332, 0.0595], ["S", 0.6669, 0.5, 0.9949], ["S", 0.6651, 0.5024, 0.1223], ["Mo", 0.9999, 0.333, 0.0589], ["S", 0.6656, 0.9963, 0.9967], ["S", 0.6665, 0.9994, 0.1236], ["O", 0.8824, 0.7796, 0.5336], ["Be", 0.5361, 0.2785, 0.6184], ["Be", 0.5829, 0.1675, 0.4392], ["Y", 0.4878, 0.0926, 0.8213], ["Y", 0.8063, 0.0666, 0.8414], ["O", 0.96, 0.252, 0.7072], ["O", 0.1955, 0.9212, 0.2373], ["Y", 0.8127, 0.3853, 0.507], ["Be", 0.9938, 0.8073, 0.3608], ["O", 0.0056, 0.701, 0.3249], ["Be", 0.0292, 0.5746, 0.3183], ["O", 0.416, 0.9434, 0.5627], ["O", 0.6308, 0.3249, 0.7989], ["Be", 0.2454, 0.1811, 0.6547], ["O", 0.3642, 0.2393, 0.5067], ["Y", 0.1366, 0.4352, 0.3954], ["O", 0.6977, 0.1307, 0.7779], ["O", 0.5289, 0.7347, 0.3138], ["O", 0.1234, 0.0368, 0.6752], ["Be", 0.1703, 0.2406, 0.2897], ["O", 0.9236, 0.286, 0.4378], ["Y", 0.0864, 0.1687, 0.7432], ["Be", 0.2658, 0.1672, 0.5609], ["Be", 0.3489, 0.0225, 0.2595], ["O", 0.67, 0.1798, 0.2695], ["Be", 0.0749, 0.9563, 0.2493], ["O", 0.668, 0.1737, 0.3824], ["Y", 0.0292, 0.2158, 0.4976], ["O", 0.2709, 0.6548, 0.5112], ["O", 0.0371, 0.6896, 0.7205], ["Y", 0.8539, 0.5467, 0.6639], ["O", 0.2737, 0.2997, 0.8019], ["Y", 0.4427, 0.8778, 0.4791], ["Be", 0.2521, 0.5102, 0.5212], ["Be", 0.1457, 0.6943, 0.4994], ["O", 0.5791, 0.8332, 0.717], ["O", 0.8957, 0.9232, 0.8669], ["Be", 0.4452, 0.6999, 0.3673], ["O", 0.9198, 0.4592, 0.2831], ["O", 0.1144, 0.0068, 0.7949], ["O", 0.3034, 0.6571, 0.7006], ["Y", 0.2413, 0.6697, 0.6123], ["O", 0.8936, 0.2621, 0.554], ["O", 0.6073, 0.3219, 0.4617], ["Y", 0.4057, 0.7265, 0.7847], ["Y", 0.4814, 0.3781, 0.746], ["O", 0.6518, 0.1103, 0.8837], ["Be", 0.4368, 0.981, 0.6258], ["O", 0.4461, 0.8251, 0.3936], ["Y", 0.4588, 0.5068, 0.3096], ["O", 0.8169, 0.0022, 0.2874], ["O", 0.4738, 0.7136, 0.6157], ["O", 0.2274, 0.4021, 0.4753], ["Y", 0.4526, 0.4294, 0.4437], ["Y", 0.8336, 0.6021, 0.2592], ["Be", 0.7357, 0.2825, 0.7727], ["O", 0.1642, 0.6039, 0.3452], ["Be", 0.763, 0.6548, 0.5743], ["O", 0.3706, 0.227, 0.6138], ["O", 0.6562, 0.1078, 0.4795], ["O", 0.6087, 0.8229, 0.8338], ["Y", 0.9819, 0.9453, 0.6021], ["Be", 0.7695, 0.1455, 0.423], ["O", 0.6437, 0.6289, 0.4267], ["O", 0.4312, 0.1797, 0.2508], ["O", 0.1189, 0.7458, 0.5629], ["O", 0.1918, 0.0012, 0.5543], ["O", 0.601, 0.2578, 0.5648], ["O", 0.0097, 0.0357, 0.4562], ["O", 0.3729, 0.5447, 0.3854], ["O", 0.6023, 0.6088, 0.5616], ["Be", 0.9625, 0.945, 0.8095], ["O", 0.0191, 0.2392, 0.8236], ["Y", 0.7368, 0.0533, 0.6998], ["Y", 0.724, 0.7474, 0.7217], ["O", 0.3486, 0.8829, 0.7893], ["O", 0.699, 0.3909, 0.2276], ["Be", 0.5159, 0.2599, 0.5145], ["O", 0.7708, 0.0053, 0.4023], ["Be", 0.7866, 0.3346, 0.262], ["Be", 0.7533, 0.4718, 0.781], ["Y", 0.0407, 0.2998, 0.6242], ["Be", 0.5838, 0.2358, 0.2342], ["O", 0.4996, 0.5772, 0.7034], ["Y", 0.6218, 0.9732, 0.3276], ["Y", 0.6798, 0.0698, 0.5676], ["O", 0.2426, 0.4684, 0.5824], ["O", 0.1031, 0.0869, 0.2771], ["Y", 0.9733, 0.0444, 0.3586], ["Y", 0.2029, 0.9085, 0.7288], ["O", 0.2855, 0.36, 0.2534], ["Be", 0.2667, 0.1472, 0.8112], ["O", 0.0333, 0.4959, 0.6448], ["Y", 0.5044, 0.1959, 0.3419], ["O", 0.8591, 0.8049, 0.3759], ["Y", 0.2506, 0.8275, 0.3657], ["O", 0.6816, 0.5723, 0.3185], ["O", 0.4049, 0.9716, 0.3067], ["O", 0.8383, 0.0349, 0.6218], ["O", 0.219, 0.823, 0.4578], ["O", 0.4297, 0.3348, 0.3659], ["Be", 0.4638, 0.7035, 0.6809], ["Be", 0.9579, 0.671, 0.5377], ["O", 0.5855, 0.0693, 0.6483], ["O", 0.8268, 0.5489, 0.5726], ["Be", 0.1765, 0.3633, 0.8211], ["Y", 0.0795, 0.5097, 0.7356], ["Be", 0.5714, 0.7332, 0.5667], ["Y", 0.2116, 0.0189, 0.4613], ["O", 0.8674, 0.9639, 0.7639], ["O", 0.3369, 0.1327, 0.8671], ["O", 0.7129, 0.5754, 0.764], ["O", 0.1195, 0.1765, 0.5735], ["O", 0.9214, 0.8351, 0.2405], ["O", 0.9846, 0.5888, 0.4868], ["O", 0.6259, 0.8545, 0.5234], ["O", 0.2845, 0.8999, 0.6457], ["Y", 0.4316, 0.4734, 0.623], ["Be", 0.2411, 0.9033, 0.5787], ["Y", 0.7799, 0.835, 0.4634], ["Be", 0.7229, 0.6611, 0.3716], ["O", 0.2206, 0.5171, 0.8055], ["O", 0.8486, 0.4248, 0.7503], ["O", 0.419, 0.0683, 0.4239], ["O", 0.3662, 0.1445, 0.7591], ["O", 0.5987, 0.3921, 0.6642], ["O", 0.248, 0.3113, 0.6806], ["O", 0.1285, 0.9448, 0.3746], ["O", 0.8181, 0.7309, 0.6434], ["O", 0.1162, 0.2721, 0.3433], ["H", 0.1759, 0.838, 0.2175], ["H", 0.8579, 0.0686, 0.2578], ["H", 0.3089, 0.3167, 0.2238], ["H", 0.8612, 0.8733, 0.251], ["H", 0.6359, 0.1042, 0.9227], ["H", 0.9558, 0.9332, 0.8972], ["H", 0.3362, 0.1839, 0.899], ["H", 0.6287, 0.7777, 0.8636]]}, "structure_after_r2scan": {"lattice_angstrom": [[11.0, 0.0, 0.0], [-5.5, 9.526, 0.0], [0.0, 0.0, 24.298]], "sites_fractional": [["Mo", 0.0771, 0.6108, 0.0579], ["S", 0.745, 0.2805, 0.9953], ["S", 0.7447, 0.2773, 0.122], ["Mo", 0.2445, 0.9442, 0.0565], ["S", 0.91, 0.6103, 0.9937], ["S", 0.9109, 0.6133, 0.1227], ["Mo", 0.0773, 0.1114, 0.0558], ["S", 0.7429, 0.7774, 0.993], ["S", 0.7436, 0.7772, 0.1216], ["Mo", 0.2441, 0.4444, 0.0571], ["S", 0.9086, 0.1111, 0.9924], ["S", 0.9121, 0.1109, 0.1214], ["Mo", 0.4107, 0.7772, 0.058], ["S", 0.0774, 0.4449, 0.9931], ["S", 0.0784, 0.4442, 0.1221], ["Mo", 0.4108, 0.2774, 0.057], ["S", 0.0776, 0.9437, 0.992], ["S", 0.0783, 0.9464, 0.1196], ["Mo", 0.5765, 0.6105, 0.0573], ["S", 0.2451, 0.2788, 0.9922], ["S", 0.243, 0.2764, 0.1207], ["Mo", 0.7435, 0.9441, 0.0576], ["S", 0.4108, 0.6117, 0.993], ["S", 0.4103, 0.6099, 0.1221], ["Mo", 0.5778, 0.1102, 0.058], ["S", 0.244, 0.7762, 0.9931], ["S", 0.2437, 0.7783, 0.1217], ["Mo", 0.7435, 0.4455, 0.0587], ["S", 0.4134, 0.1108, 0.9933], ["S", 0.4099, 0.1103, 0.1213], ["Mo", 0.9104, 0.7782, 0.057], ["S", 0.5781, 0.4446, 0.9932], ["S", 0.5751, 0.4438, 0.122], ["Mo", 0.9119, 0.2782, 0.0576], ["S", 0.5762, 0.943, 0.9938], ["S", 0.5776, 0.9436, 0.1226], ["O", 0.9039, 0.7914, 0.5334], ["Be", 0.5577, 0.2913, 0.6191], ["Be", 0.6068, 0.1796, 0.44], ["Y", 0.5077, 0.1006, 0.8208], ["Y", 0.8261, 0.0785, 0.8413], ["O", 0.9826, 0.2632, 0.7089], ["O", 0.2253, 0.9495, 0.2324], ["Y", 0.8346, 0.3977, 0.5075], ["Be", 0.0229, 0.8302, 0.359], ["O", 0.0396, 0.7305, 0.32], ["Be", 0.0576, 0.5989, 0.3177], ["O", 0.4389, 0.9578, 0.563], ["O", 0.6503, 0.335, 0.8012], ["Be", 0.2654, 0.1923, 0.6547], ["O", 0.3867, 0.254, 0.5071], ["Y", 0.1587, 0.4502, 0.3954], ["O", 0.7184, 0.1429, 0.7777], ["O", 0.5497, 0.7494, 0.3128], ["O", 0.1434, 0.048, 0.676], ["Be", 0.196, 0.2556, 0.2883], ["O", 0.9489, 0.2956, 0.4376], ["Y", 0.1084, 0.179, 0.7441], ["Be", 0.2893, 0.1798, 0.5615], ["Be", 0.3746, 0.048, 0.2591], ["O", 0.6962, 0.2061, 0.2707], ["Be", 0.0973, 0.9736, 0.2464], ["O", 0.6925, 0.1875, 0.3834], ["Y", 0.055, 0.2318, 0.4994], ["O", 0.2936, 0.6691, 0.5119], ["O", 0.0577, 0.7012, 0.7203], ["Y", 0.8749, 0.5566, 0.6634], ["O", 0.2938, 0.3083, 0.8041], ["Y", 0.4652, 0.8901, 0.4801], ["Be", 0.2739, 0.5243, 0.5219], ["Be", 0.1683, 0.7084, 0.4997], ["O", 0.5999, 0.8428, 0.7185], ["O", 0.9165, 0.9359, 0.8686], ["Be", 0.4671, 0.7158, 0.3669], ["O", 0.9471, 0.4823, 0.283], ["O", 0.1331, 0.016, 0.7961], ["O", 0.3236, 0.6678, 0.7018], ["Y", 0.261, 0.6806, 0.6137], ["O", 0.9154, 0.2751, 0.5549], ["O", 0.63, 0.3344, 0.4615], ["Y", 0.4258, 0.7361, 0.7859], ["Y", 0.4977, 0.3879, 0.7465], ["O", 0.6707, 0.1181, 0.8865], ["Be", 0.459, 0.9937, 0.6261], ["O", 0.4716, 0.8427, 0.3935], ["Y", 0.4817, 0.5217, 0.311], ["O", 0.839, 0.0165, 0.2871], ["O", 0.4946, 0.7238, 0.6165], ["O", 0.2509, 0.4176, 0.4754], ["Y", 0.4759, 0.4477, 0.4452], ["Y", 0.8582, 0.624, 0.2597], ["Be", 0.7554, 0.2948, 0.7737], ["O", 0.1871, 0.6234, 0.3476], ["Be", 0.7841, 0.6664, 0.5743], ["O", 0.3923, 0.2382, 0.6145], ["O", 0.6807, 0.1209, 0.4802], ["O", 0.6254, 0.8419, 0.8376], ["Y", 0.0044, 0.9565, 0.6021], ["Be", 0.7936, 0.1577, 0.4238], ["O", 0.6661, 0.646, 0.4259], ["O", 0.4591, 0.2059, 0.2495], ["O", 0.1401, 0.7582, 0.5638], ["O", 0.2144, 0.0139, 0.5545], ["O", 0.6232, 0.2724, 0.5652], ["O", 0.0329, 0.0514, 0.457], ["O", 0.3949, 0.5613, 0.3859], ["O", 0.622, 0.6181, 0.5614], ["Be", 0.9805, 0.9546, 0.8103], ["O", 0.0389, 0.2498, 0.8259], ["Y", 0.7583, 0.063, 0.7005], ["Y", 0.7438, 0.7558, 0.7211], ["O", 0.3672, 0.8915, 0.7901], ["O", 0.7291, 0.4156, 0.2242], ["Be", 0.5387, 0.2749, 0.5148], ["O", 0.7926, 0.0169, 0.4023], ["Be", 0.8151, 0.3587, 0.2611], ["Be", 0.7687, 0.4818, 0.7813], ["Y", 0.06, 0.3106, 0.6253], ["Be", 0.6132, 0.2636, 0.2364], ["O", 0.5191, 0.5875, 0.7037], ["Y", 0.6447, 0.9884, 0.3281], ["Y", 0.7024, 0.0813, 0.5683], ["O", 0.2604, 0.4787, 0.5828], ["O", 0.123, 0.101, 0.2761], ["Y", 0.9971, 0.0639, 0.3597], ["Y", 0.2237, 0.9193, 0.7291], ["O", 0.3243, 0.3635, 0.2528], ["Be", 0.2859, 0.1545, 0.812], ["O", 0.0528, 0.5061, 0.6461], ["Y", 0.5311, 0.2153, 0.3447], ["O", 0.8856, 0.821, 0.375], ["Y", 0.2782, 0.8491, 0.3671], ["O", 0.7052, 0.586, 0.3191], ["O", 0.4286, 0.9939, 0.3058], ["O", 0.8606, 0.047, 0.6225], ["O", 0.242, 0.8382, 0.4586], ["O", 0.4517, 0.3502, 0.3678], ["Be", 0.4841, 0.714, 0.682], ["Be", 0.9795, 0.6831, 0.5377], ["O", 0.6078, 0.0807, 0.649], ["O", 0.8487, 0.5609, 0.5723], ["Be", 0.1967, 0.3727, 0.8227], ["Y", 0.0985, 0.521, 0.737], ["Be", 0.5932, 0.7441, 0.5673], ["Y", 0.2355, 0.0349, 0.4621], ["O", 0.8857, 0.9737, 0.7648], ["O", 0.3549, 0.1382, 0.8685], ["O", 0.7267, 0.5865, 0.7676], ["O", 0.1434, 0.1894, 0.5755], ["O", 0.943, 0.8532, 0.235], ["O", 0.0076, 0.6016, 0.4868], ["O", 0.6487, 0.8668, 0.5244], ["O", 0.3067, 0.9117, 0.6461], ["Y", 0.4507, 0.4841, 0.6234], ["Be", 0.2639, 0.9159, 0.5791], ["Y", 0.8038, 0.8501, 0.4635], ["Be", 0.748, 0.6781, 0.3716], ["O", 0.2413, 0.5264, 0.8064], ["O", 0.866, 0.4371, 0.7504], ["O", 0.4427, 0.0812, 0.424], ["O", 0.3858, 0.1534, 0.7603], ["O", 0.6206, 0.4037, 0.6655], ["O", 0.2743, 0.3228, 0.6831], ["O", 0.1556, 0.9659, 0.3751], ["O", 0.8386, 0.7409, 0.6429], ["O", 0.1408, 0.2913, 0.3407], ["H", 0.2038, 0.8543, 0.2268], ["H", 0.8855, 0.0872, 0.2592], ["H", 0.3628, 0.3064, 0.2384], ["H", 0.885, 0.8926, 0.2479], ["H", 0.6923, 0.1884, 0.9143], ["H", 0.9845, 0.9533, 0.8969], ["H", 0.3694, 0.2064, 0.896], ["H", 0.6512, 0.7947, 0.8647]]}, "definitions": "The barrier for holes is the channel's valence edge less the insulator's, and that for electrons is the insulator's conduction edge less the channel's. By our own rule, the glass's valence edge passes over one filled level for every 20 anions, which in oxides usually puts it 0.2 to 0.7 eV under the highest, and with nitrogen can put it further. Its conduction edge passes over up to as many empty levels that are spread over fewer than ten atoms.", "run_times": ["r²SCAN and HSE06 on the channel in our DFT code, 2 runs (3 to 12 atoms): 8 to 30 s each on 16 vCPUs (AMD EPYC, Intel Xeon).", "melt, quench and vibrations of the glass with PET-MAD, 6 runs (117 atoms): 1,626 to 2,444 s each on 4 vCPUs (AMD EPYC).", "r²SCAN relaxation of the glass in our DFT code, 6 runs (117 atoms): 111 to 686 s each on 16 vCPUs (AMD EPYC, Intel Xeon).", "levels of the glass in our DFT code, once with HSE06 and twice with dielectric-dependent PBE0, 6 runs (117 atoms): 167 to 436 s each on 16 vCPUs (AMD EPYC, Intel Xeon).", "melt and quench of the film with PET-MAD, 16 runs (138 atoms): 2,258 to 4,412 s each on 4 vCPUs (AMD EPYC).", "relaxation of the sheet on the film with PET-MAD and D3, 16 runs (174 atoms): 532 to 714 s each on 4 vCPUs (AMD EPYC).", "r²SCAN+rVV10 relaxation of the stack in our DFT code, 16 runs (174 atoms): 68 to 179 s each on 16 vCPUs (AMD EPYC, Intel Xeon)."]}